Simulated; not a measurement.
{"formula": "Ni6Ga2N", "space_group": "P4/mmm", "property": "optical response and colour of a metal", "method": {"name": "r²SCAN", "program": "dft", "known_error": "In our tests on 21 metals, its reflectance near 633 nm missed the measured one by 4 percentage points in the median, but by 19 to 28 in copper, TiN and AuAl₂, and in an earlier test by 38 in VN."}, "notes": ["The spectrum is that of independent particles, without local fields or spin–orbit coupling. The free electrons' damping isn't calculated, but taken as 0.1 eV. The transitions between bands are smeared by 0.1 eV, and their lifetimes, which would smooth peaks and dips, are left out.", "A reflectance is a flat surface's at normal incidence, and the colour is that of its mirror reflection in daylight. They and ε are means over polarisations. The film is free-standing and has that mean ε, and the sunlight is AM1.5G. The sphere is far smaller than the wavelength, and a value for a range is a mean over photon energy.", "These are the figures of the magnetic order that is given, and can change much with that order. The plasma energy and colour can be far off if the moments are false.", "The lowest plasmon is taken as the first energy at which ε₁ rises through zero with an ε₂ under 2, or under 5 if that zero is sharp. The strongest peak of energy loss can lie far higher. Over 8 eV ε₁ often grazes zero, so the plasmon can be many eV wide, and another zero could have counted. Its energy hasn't been tested against measurement."], "caution": "The crystal's structure or ground state is in some doubt; see the notes after the results.", "values": {"unscreened_plasma_energy_of_free_electrons_eV": 2.88, "least_unscreened_plasma_energy_over_polarisations_eV": 2.37, "polarisation_of_plasmon_and_onset": "across c", "lowest_plasmon_eV": 16.5, "interband_onset_eV": null, "reflectance_percent": {"450 nm": 44, "550 nm": 48, "633 nm": 50, "650 nm": 52}, "permittivity_at_633_nm": {"ε1": -0.89, "ε2": 14}, "interband_ε2": {"0.5 eV": 48, "0.75 eV": 43, "1 eV": 46, "1.25 eV": 36, "1.5 eV": 24, "2 eV": 14, "3 eV": 10, "5 eV": 11}, "plasmonic_quality_−ε1/ε2_at_633_nm": 0.06, "colour_CIELAB": {"L*": 75, "a*": 0, "b*": 5, "C*": 5}, "sunlight_absorbed_by_an_opaque_piece_percent": 44, "daylight_through_a_10_nm_film_percent": 31, "width_of_hyperbolic_range_eV": 0.0, "absorption_of_a_small_sphere_in_water_um2_per_um3": {"400 to 700 nm": 18, "700 to 1350 nm": 5.4}, "mean_interband_ε2_from_800_to_2500_nm": 39}, "structure": {"cell": {"a": 3.67, "c": 7.223}, "sites": [["Ni", "2e", 0, 0.5, 0.5], ["Ni", "2f", 0, 0.5, 0], ["Ni", "2g", 0, 0, 0.259], ["Ga", "2h", 0.5, 0.5, 0.2712], ["N", "1a", 0, 0, 0]], "relaxed_in": "r²SCAN", "starting_structure": "a calculated one, made by putting other elements into a structure from the Materials Project or the Crystallography Open Database and relaxing it with the learned potential PET-OMat"}, "ground_state": {"method": "r²SCAN", "program": "dft", "energy_above_hull_meV_per_atom": 66, "magnetic_order": "ferromagnetic", "kind_of_order_is_decided_in_this_method": false}, "notes_on_the_results": {"notes": ["The free electrons' plasma energy is 2.88 eV (3.1 across c and 2.4 along c). The plasmon is given for light polarised across c, where the crystal conducts best. That polarisation's ε₁ first rises through zero at 0.90 eV, but with an ε₂ of 37 that is too damped to count as a plasmon. The lowest zero that is sharp, or has little loss, is the plasmon at 16.50 eV.", "Up to 8 eV, the mean ε₂ of the transitions between bands has a local peak of 11 at 5.1 eV. For light polarised across c, the ε₂ of the transitions between bands is already over 1 at 0.3 eV, the lowest energy that is looked at, so no onset is given. A clear window, in which it stays under 1 just above the plasmon, is looked for only where the plasmon lies under 5 eV.", "At 633 nm, by axis, ε is 1.5 + 15i across c and −5.6 + 13i along c. Depending on the polarisation, it reflects 47% across c and 57% along c, a contrast of 10 points.", "The absorption of a small sphere of it in water has no strong, clear peak between 0.5 and 5 eV, but rises to 42 μm² per μm³ by 5 eV. The sphere's plasmon needs ε₁ near −3.5 and a small ε₂.", "From 1.85 eV to 2.46 eV, ε₁ is negative for one polarisation and positive for another, and that is the widest of several such stretches. But to count as hyperbolic it has to be larger in size than ε₂ in both, and no such range is 0.05 eV wide. Within that stretch it comes nearest at 2.08 eV, where ε is 2.4 + 15i across c and −2.5 + 12i along c.", "The remaining notes are on the crystal's structure and ground state.", "The magnetic order is undecided, since the lowest states are too close to rank with confidence. DFT often gives a metal weak moments that the real one lacks, so this one's may not be real."]}, "run_times": {"this_property": ["r²SCAN single point with independent-particle optics (9 atoms, 968 k-points, 484-point k-mesh for the optics, 134 bands, k·p interpolation between the k-points, spin-polarised): 2.4 min on 4 vCPUs (AMD EPYC)."]}}